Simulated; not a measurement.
{"formula": "Cs2CdZnCl6", "space_group": "Fm-3m", "property": "band gap", "method": {"name": "HSE06, without phonons or spin–orbit coupling, but for the values that name the coupling", "program": "dft", "known_error": "In our tests on 31 oxides and halides of Zn, Cd, Ga, In, Ge, Sn or Sb, HSE06's gap was nearly always narrower than the measured one, by 0.55 eV on average."}, "structure": {"cell": {"a": 10.182}, "sites": [["Cs", "8c", 0.25, 0.25, 0.25], ["Cd", "4a", 0, 0, 0], ["Zn", "4b", 0.5, 0.5, 0.5], ["Cl", "24e", 0.2577, 0, 0]], "relaxed_in": "r²SCAN+rVV10", "starting_structure": "a calculated one from the Alexandria database"}, "values": {"band_gap_eV": 3.13, "gap_type": "direct", "valence_top_at": "Γ", "conduction_bottom_at": "Γ", "least_direct_gap_eV": 3.13, "band_gap_with_spin_orbit_eV": 3.12}, "ground_state": {"method": "r²SCAN+rVV10", "program": "dft", "energy_above_hull_meV_per_atom": 21, "band_gap_eV": 2.37, "magnetic_order": "none"}, "notes_on_the_results": {"notes": ["The gap with spin–orbit coupling is HSE06's, less the 0.01 eV that the coupling takes from the gap in r²SCAN on this structure."]}, "run_times": {"this_property": ["HSE06 single point (10 atoms, 4×4×4 k-mesh): 19 s on 16 vCPUs (Intel Xeon).", "r²SCAN single point, 2 runs (10 atoms): 7 s (4×4×4 k-mesh) and 11 s (6×6×6 k-mesh) on 4 vCPUs.", "r²SCAN single point with band energies, 2 runs (10 atoms, 4×4×4 k-mesh): 5 s (bands at 20 k-points) and 7 s (bands at 2 k-points) on 4 vCPUs.", "r²SCAN+SOC single point with band energies (10 atoms, 4×4×4 k-mesh, with a search for the band edges over many further k-points): 7 s on 16 vCPUs (Intel Xeon).", "Together these used 8.9 vCPU-minutes.", "Of these, the runs added for a study of the band edges with spin–orbit coupling (methods run: r²SCAN, r²SCAN+SOC) used 3.9 vCPU-minutes.", "A calculation may also rest on runs that weren't added for it."]}}